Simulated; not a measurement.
{"formula": "HfB12", "space_group": "Fm-3m", "property": "lattice thermal conductivity", "of": {"temperature_K": 300}, "method": {"name": "the phonons' Boltzmann equation with three-phonon, four-phonon and isotope scattering but none by electrons, and wave-like tunnelling between branches, on forces from r²SCAN", "program": "The DFT code, phono3py 4.13 and FourPhonon 1.3, with our own scripts for the force constants", "known_error": "In our test on six metals, against the lattice's part in published calculations that have the electrons' scattering, three came within 15% and three were about 2 to 4 times too high, and four carbides and nitrides that we checked for their high values were 4 to 9 times too high."}, "notes": ["The conductivity is a mean over directions, for the perfect lattice as it is at 0 K, whether or not that survives to this temperature.", "The force constants were fitted to the forces in 46 randomly displaced supercells, without the long-range forces of Born charges, which need a gap.", "In r²SCAN the crystal has no gap, or one of under 0.1 eV. Heat that electrons carry, which is most of a good metal's, is left out, and so is their scattering of phonons. In our test, InAs, InSb and black phosphorus, whose calculated gaps are under 0.1 eV, came within 13% of their measured conductivities. Cu, TiC and θ-TaN came within 15% of the lattice's part in published calculations that have that scattering, but W was 4 times as high. Al was about 2 to 3.5 times as high as published even without it.", "The strongest bonds set the cubic forces' share, which says little of a loosely held atom.", "The carriers' medians are weighted by the heat that each mode carries, and that of the free path needn't be the product of the other two. These medians follow whichever modes still carry the heat, so more scattering can raise them.", "Branches are counted from the lowest at each wavevector.", "The phonons' mesh has 729 wavevectors, and a listed mode's share of the heat is that of all its equivalent wavevectors together. The modes nearest Γ also stand for the longer waves that the mesh misses, so their shares, and those of the lowest frequencies, depend on the mesh.", "Tunnelling between branches is in the conductivity, and is left out of the shares of the heat and of the medians. Tunnelling isn't calculated again for any figure in grains, with one isotope or without four-phonon scattering.", "The grains' walls are taken to scatter every phonon.", "The heat capacity and the diffusivity too are the vibrations' alone.", "The supercells' electrons are smeared by 0.2 eV, which weakens any anomaly that comes from the Fermi surface.", "Wavevectors q are in the reciprocal axes of the conventional cell.", "The values leave out spin–orbit coupling."], "values": {"conductivity_W_per_m_K": 8.6, "isotopically_pure_conductivity_W_per_m_K": 9.3, "conductivity_in_100_nm_grains_W_per_m_K": 7.3, "lattice_thermal_diffusivity_mm2_per_s": 3.1, "isochoric_heat_capacity_MJ_per_m3_K": 2.74, "heat_carriers": {"median_free_path_nm": 4.7, "median_speed_km_per_s": 4.6, "median_lifetime_ps": 0.78, "percent_of_heat_capacity_that_carries_half_the_heat": 6.6}, "frequency_below_which_heat_is_carried_cm-1": {"50%": 364, "90%": 622}, "percent_of_heat_by_frequency_cm-1": {"0 to 100": 31, "100 to 200": 2, "200 to 300": 8, "300 to 400": 15, "400 to 500": 18, "500 to 600": 13, "600 to 700": 9, "over 700": 4}, "percent_of_heat_by_branch": {"1": 13, "2": 13, "3": 6, "4": 0, "5": 4, "6": 3, "7 to 39": 62}, "modes_that_carry_the_most_heat": [{"branch": 2, "at": "q = (2/9, 0, 0)", "equivalent_wavevectors": 6, "frequency_cm-1": 62, "speed_km_per_s": 4.3, "lifetime_ps": 38, "percent_of_heat": 5.4}, {"branch": 1, "at": "q = (2/9, 0, 0)", "equivalent_wavevectors": 6, "frequency_cm-1": 62, "speed_km_per_s": 4.3, "lifetime_ps": 38, "percent_of_heat": 5.4}, {"branch": 2, "at": "q = (1/9, 1/9, 1/9)", "equivalent_wavevectors": 8, "frequency_cm-1": 48, "speed_km_per_s": 4.6, "lifetime_ps": 13, "percent_of_heat": 3.0}, {"branch": 1, "at": "q = (1/9, 1/9, 1/9)", "equivalent_wavevectors": 8, "frequency_cm-1": 48, "speed_km_per_s": 4.6, "lifetime_ps": 13, "percent_of_heat": 3.0}, {"branch": 3, "at": "q = (1/9, 1/9, 1/9)", "equivalent_wavevectors": 8, "frequency_cm-1": 74, "speed_km_per_s": 4.2, "lifetime_ps": 13, "percent_of_heat": 2.4}, {"branch": 3, "at": "q = (2/9, 0, 0)", "equivalent_wavevectors": 6, "frequency_cm-1": 76, "speed_km_per_s": 3.9, "lifetime_ps": 18, "percent_of_heat": 2.0}, {"branch": 11, "at": "q = (5/9, 1/3, 1/9)", "equivalent_wavevectors": 48, "frequency_cm-1": 430, "speed_km_per_s": 9.5, "lifetime_ps": 0.62, "percent_of_heat": 1.6}, {"branch": 2, "at": "q = (2/9, 2/9, 0)", "equivalent_wavevectors": 12, "frequency_cm-1": 77, "speed_km_per_s": 2.5, "lifetime_ps": 20, "percent_of_heat": 1.4}], "heat_capacity_weighted_anharmonic_linewidth_percent_of_frequency": 3.6, "cubic_forces_at_classical_thermal_displacements_percent_of_harmonic": 14, "four_phonon_percent_of_heat_carrying_phonons_scattering": 11, "tunnelling_percent_of_conductivity": 11}, "structure": {"cell": {"a": 7.373}, "sites": [["Hf", "4a", 0, 0, 0], ["B", "48i", 0.5, 0.1698, 0.1698]], "relaxed_in": "r²SCAN", "starting_structure": "a calculated one from the Materials Project"}, "ground_state": {"method": "r²SCAN", "program": "dft", "energy_above_hull_meV_per_atom": 52, "magnetic_order": "none"}, "notes_on_the_results": {"notes": ["The conductivity would be 20% higher without four-phonon scattering, and 1% lower in the relaxation-time approximation.", "Our own correction for the longest sound waves, which phono3py's mesh samples poorly, gives 8% of the conductivity.", "A separate calculation of its harmonic spectrum, by frozen waves, found no imaginary mode at its own wavevectors."]}, "run_times": {"this_property": ["Drawing of randomly displaced supercells: 1 s on 4 vCPUs (AMD EPYC).", "r²SCAN single point, 50 runs: from 7 s (39 atoms, 60 k-points) to 52 s (65 atoms, 80 k-points) on 16 vCPUs, summing to 14 min.", "phono3py and FourPhonon, phonon Boltzmann transport with three-phonon scattering and randomly sampled four-phonon processes, after a fit of force constants to given forces (13 atoms, 729 three-phonon q-points): 70 s on 16 vCPUs (Intel Xeon).", "Together these used 4.1 vCPU-hours."]}}